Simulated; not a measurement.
{"formula": "GdGaGe2O7", "space_group": "P2_1/c", "property": "Mössbauer parameters", "of": {"nucleus": "155Gd"}, "method": {"name": "r²SCAN", "program": "dft", "known_error": "In our tests its isomer shifts missed 17 measured ones by 0.02 mm/s on average, of a range of 0.7."}, "notes": ["The parameters are for atoms at rest. Velocities are for the γ ray of 86.5 keV. The coupling is eQVzz, for the ground level's tabulated quadrupole moment Q of +1270 mb (Stone, IAEA, INDC(NDS)-0833, 2021).", "The isomer shift is against a source in SmPd₃, from the density at the nucleus by a straight line that is fitted to the measured shifts of 17 sites. Thirteen of those sites are in closely related silicides, and none is in an oxide. In our tests on three metals, Vzz was 0.4 to 1.6 times the measured one.", "Spin–orbit coupling is left out, which can move the gradients at and beside Gd. In our tests it moved some heavy elements' by next to nothing, and Bi's in Bi₂Se₃ by over half.", "The gradients are those of the magnetic state, whose order, uneven filling of the orbitals or slight distortion can give a site a gradient or an asymmetry that the structure's symmetry forbids.", "The remaining notes are on the crystal's structure and ground state.", "The gap in r²SCAN is typically 20 to 30% too narrow, by our tests.", "r²SCAN can choose the wrong magnetic order, or give one to a crystal that really has none."], "caution": "The crystal's structure or ground state is in some doubt; see the notes after the results.", "values": {"sites": {"Gd": {"isomer_shift_mm_per_s": 0.58, "quadrupole_coupling_mm_per_s": 2.73, "Vzz_1e21_V_per_m2": 6.2, "asymmetry": 0.44, "Vzz_axis": "at 82° to its shortest bond (to O)"}}}, "structure": {"cell": {"a": 7.182, "b": 6.57, "c": 12.785, "beta": 117.65}, "sites": [["Gd", "4e", 0.2397, 0.1454, 0.4739], ["Ga", "4e", 0.2112, 0.1004, 0.7309], ["Ge", "4e", 0.2162, 0.6576, 0.4579], ["Ge", "4e", 0.2997, 0.5888, 0.7223], ["O", "4e", 0.011, 0.6616, 0.9231], ["O", "4e", 0.1509, 0.6881, 0.1868], ["O", "4e", 0.2103, 0.0526, 0.8736], ["O", "4e", 0.2172, 0.1109, 0.2805], ["O", "4e", 0.2557, 0.5008, 0.5793], ["O", "4e", 0.4115, 0.6726, 0.9801], ["O", "4e", 0.4286, 0.1225, 0.6903]], "relaxed_in": "r²SCAN", "starting_structure": "a calculated one from the Materials Project"}, "ground_state": {"method": "r²SCAN", "program": "dft", "energy_above_hull_meV_per_atom": 2, "magnetic_order": "ferromagnetic", "kind_of_order_is_decided_in_this_method": false}, "notes_on_the_results": {"notes": ["No hyperfine field is given, since in our tests at Eu and Gd its contact part was 3 to 8 times the whole measured field.", "The remaining notes are on the crystal's structure and ground state.", "The magnetic order is undecided, since the lowest states are too close to rank with confidence."]}, "run_times": {"this_property": ["r²SCAN single point with electric field gradients (44 atoms, 90 k-points, spin-polarised): 2.3 min on 16 vCPUs (AMD EPYC)."]}}